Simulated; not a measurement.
{"material": "Cu3Sn", "space_group": "P6_3/mmc (194)", "method": "Plane-wave PAW DFT in our DFT code, on a perfect, fully ordered crystal, which may really be disordered, or stable only at another pressure or temperature. The main method, r²SCAN, relaxed it at 0 K within its space group, and searched its primitive cell for a lower electronic or magnetic state. Its Fermi surface is in r²SCAN, PBEsol, LAK (the meta-GGA of Lebeda, Aschebrock and Kümmel), HSE06 and r²SCAN with spin–orbit coupling, all from that structure and any moments, with no further search. Spin–orbit coupling is left out unless it's named. The interpolated bands were cut into sheets at a row of energies, for a thermal mean at 295 K, and Chambers's formula was summed over the electrons' semiclassical orbits on them, without magnetic breakdown. Except in any section on phonons, the scattering isn't calculated. Every state is assumed to have either the same mean free path λ or the same relaxation time, whose size then cancels from the weak-field Hall coefficient. In r²SCAN, PBEsol, LAK, HSE06 and r²SCAN with spin–orbit coupling the sheets are the program's coarser ones, since the run with the usual ones failed. The Hall tensors for assumed scattering in r²SCAN, PBEsol, LAK, HSE06 and r²SCAN with spin–orbit coupling, at 295 K, and any bands' parts of them, come instead from further runs, in which our own code summed the weak-field limit of Chambers's formula over the sheets' triangles, with no orbits. Those sheets were cut at the usual accuracy, though in r²SCAN, PBEsol, LAK, HSE06 and r²SCAN with spin–orbit coupling without the program's optional refinement.", "definitions": "The Hall tensor R is that of E = (R B) × J, and is negative for electrons. Its mean is a third of its trace. The Hall density is 1/|eR|, from that mean, and counts the carriers only for a single round pocket. ρλ is the resistivity times an equal path, and its mean is that of the mean conductivity. The Hall mobility is the size of the mean R over the mean resistivity, so in an anisotropic metal it mixes directions. It's left out where the anisotropy is extreme, or puts it above the mobility for every choice of axes. The ballistic conductance is per area of the named plane. x lies along a, y in the plane of a and b, and z at right angles to both.", "tests": "Our tests, as shares of a Hall tensor's largest component (or of 0.5e-10 m³/C, if that is more), for assumed scattering: in the main method, finer meshes and sheets moved about 4,000 metals' tensors at 0 K by a median 0.3%, about one in 100 by over 10%, and the worst by 56%. Our own sum over the triangles stands in for the orbits where the usual sheets failed, where ρλ differs over tenfold between directions, or where the tensors at 0 and 295 K lie very far apart. In PBEsol, VASP with BoltzTraP2 repeated 131 cells of up to 8 atoms within a median 2.5% for equal paths and 5% for equal times, though a tenth were over about 20% off, and the worst 73%. The finer settings moved the mean transverse magnetoresistance at 100 T nm by a median 0.3% of itself and up to 20%, where it's over 0.001%. HSE06's k-mesh is twice as coarse as the others', and neither it nor the phonons' meshes were tested.", "lab_check": "Our Hall coefficients missed their lab check, which was fixed beforehand for equal paths. In 15 nonmagnetic compounds at room temperature, two of them silicides and none an aluminide, the main method's differed from the measured ones by a median 59%, with one sign wrong, and 5 of 14 elements' signs were wrong too. For equal times the compounds' differed by 57%, with no sign wrong. With the phonons' own scattering they differed by 39%, with no sign wrong, in the 14 that gave a value. Most of the measurements are of films or were read off figures, and three doubtful ones were left out. Other studies of three of our worst misses, which we looked for only afterwards, differ from those used by up to tenfold and lie nearer to ours, so these figures may overstate our errors up to twofold.", "series": ["The Cu–Sn system: Hall coefficients", "Crystals in P6_3/mmc with 2 Sn and 6 X in the primitive cell: Hall coefficients"], "doubts": ["Some of these results are doubtful; see the notes after them."], "with_the_phonons'_scattering": {"method": "The linearised Boltzmann equation was solved at 295 K, at each functional's own 0 K lattice and without spin–orbit coupling, with harmonic phonons and their couplings from density-functional perturbation theory. It leaves out thermal expansion, anharmonicity, defects and all other scattering. The mean free path is ρλ over the resistivity, averaged over three axes.", "by_method": {"r²SCAN": {"Hall_coefficient_1e-10_m3_C": {"field along a": 0.797, "field along c": 1.11, "mean": 0.902}, "resistivity_uohm_cm": {"along a": 7.54, "along c": 6.34, "mean": 7.09}, "mean_free_path_nm": 13.9, "Hall_mobility_cm2_V_s": 13.0, "cell_lengths_A": [5.517, 5.517, 4.263]}}, "the_resistivity's_lab_check": "This method missed its lab check. At room temperature the main method differed from the measured phonon-limited resistivities of 10 compounds by a factor of 1.6 on average (7 too low). Studies of one compound can differ by 70%. It differed from 16 less certain values, most of which include defects' resistance, by a factor of 1.9 on average (15 too low)."}, "Hall_coefficient_at_295_K_for_assumed_scattering_1e-10_m3_C": {"r²SCAN": {"equal_mean_free_paths": {"field along a": 1.45, "field along c": 1.9, "mean": 1.6}, "equal_relaxation_times": {"field along a": 1.13, "field along c": 0.812, "mean": 1.02}}, "PBEsol": {"equal_mean_free_paths": {"field along a": 1.41, "field along c": 1.87, "mean": 1.56}, "equal_relaxation_times": {"field along a": 1.08, "field along c": 0.858, "mean": 1.0}}, "LAK": {"equal_mean_free_paths": {"field along a": 1.53, "field along c": 1.9, "mean": 1.66}, "equal_relaxation_times": {"field along a": 1.2, "field along c": 0.718, "mean": 1.04}}, "HSE06": {"equal_mean_free_paths": {"field along a": 1.45, "field along c": 2.02, "mean": 1.64}, "equal_relaxation_times": {"field along a": 1.15, "field along c": 0.898, "mean": 1.06}}, "r²SCAN with spin–orbit coupling": {"equal_mean_free_paths": {"field along a": 1.46, "field along c": 1.93, "mean": 1.62}, "equal_relaxation_times": {"field along a": 1.09, "field along c": 0.799, "mean": 0.996}}}, "its_mean_for_equal_paths": {"sign": "All 5 methods with a value have it positive, though they share that assumption.", "range_across_methods_1e-10_m3_C": 0.1, "as_percent_of_their_mean_size": 6.2}, "from_that_mean": {"r²SCAN": {"sign": "as of holes", "Hall_density_1e22_per_cm3": 3.89, "Hall_density_per_atom": 0.547, "Hall_mobility_for_each_nm_of_path_cm2_V_s": 1.62}, "PBEsol": {"sign": "as of holes", "Hall_density_1e22_per_cm3": 3.99, "Hall_density_per_atom": 0.561, "Hall_mobility_for_each_nm_of_path_cm2_V_s": 1.58}, "LAK": {"sign": "as of holes", "Hall_density_1e22_per_cm3": 3.77, "Hall_density_per_atom": 0.529, "Hall_mobility_for_each_nm_of_path_cm2_V_s": 1.68}, "HSE06": {"sign": "as of holes", "Hall_density_1e22_per_cm3": 3.8, "Hall_density_per_atom": 0.534, "Hall_mobility_for_each_nm_of_path_cm2_V_s": 1.64}, "r²SCAN with spin–orbit coupling": {"sign": "as of holes", "Hall_density_1e22_per_cm3": 3.86, "Hall_density_per_atom": 0.542, "Hall_mobility_for_each_nm_of_path_cm2_V_s": 1.62}}, "by_band_in_r²SCAN_for_equal_paths": {"about": "The bands near the Fermi level, upwards in energy, but for those with next to no part. Two that a screw axis sticks together on a face of the zone count as one.", "bands": [{"percent_of_the_conductivity": 25.3, "part_of_the_mean_Hall_coefficient_1e-10_m3_C": 1.52}, {"percent_of_the_conductivity": 74.7, "part_of_the_mean_Hall_coefficient_1e-10_m3_C": 0.082}]}, "magnetoresistance": {"about": "The rise of the resistivity in a field, in % and to no finer than 0.001, for equal paths. It depends only on the field times the path. A mean is over fields and currents along x, y and z. These values have no lab check.", "transverse_mean": {"r²SCAN": {"100 T nm": 3.0, "1000 T nm": 55.0}, "PBEsol": {"100 T nm": 3.0, "1000 T nm": 55.0}, "LAK": {"100 T nm": 3.0, "1000 T nm": 54.0}, "HSE06": {"100 T nm": 2.9, "1000 T nm": 54.0}, "r²SCAN with spin–orbit coupling": {"100 T nm": 2.8, "1000 T nm": 55.0}}, "longitudinal_mean": {"r²SCAN": {"100 T nm": 1.5, "1000 T nm": 27.0}, "PBEsol": {"100 T nm": 1.5, "1000 T nm": 28.0}, "LAK": {"100 T nm": 1.5, "1000 T nm": 26.0}, "HSE06": {"100 T nm": 1.4, "1000 T nm": 27.0}, "r²SCAN with spin–orbit coupling": {"100 T nm": 1.3, "1000 T nm": 26.0}}, "in_r²SCAN_at_100_T_nm": {"field along x": {"current along x": 1.8, "current along y": 3.9, "current along z": 1.9}, "field along y": {"current along x": 3.8, "current along y": 1.9, "current along z": 2.0}, "field along z": {"current along x": 3.2, "current along y": 3.2, "current along z": 0.82}}}, "Fermi_surface": {"r²SCAN": {"rho_lambda_1e-16_ohm_m2": {"along a": 9.9, "along c": 9.83, "mean": 9.87}, "mean_speed_1e5_m_s": 10.9, "ballistic_conductance_1e15_S_m2": {"(0001)": 0.718, "(10-10)": 0.741, "(11-20)": 0.761, "(10-11)": 0.771}}, "PBEsol": {"rho_lambda_1e-16_ohm_m2": {"along a": 9.94, "along c": 9.8, "mean": 9.89}, "mean_speed_1e5_m_s": 10.4, "ballistic_conductance_1e15_S_m2": {"(0001)": 0.722, "(10-10)": 0.739, "(11-20)": 0.758, "(10-11)": 0.769}}, "LAK": {"rho_lambda_1e-16_ohm_m2": {"along a": 9.83, "along c": 9.86, "mean": 9.84}, "mean_speed_1e5_m_s": 10.9, "ballistic_conductance_1e15_S_m2": {"(0001)": 0.712, "(10-10)": 0.745, "(11-20)": 0.765, "(10-11)": 0.773}}, "HSE06": {"rho_lambda_1e-16_ohm_m2": {"along a": 10.1, "along c": 9.84, "mean": 10.0}, "mean_speed_1e5_m_s": 12.8, "ballistic_conductance_1e15_S_m2": {"(0001)": 0.716, "(10-10)": 0.728, "(11-20)": 0.748, "(10-11)": 0.763}}, "r²SCAN with spin–orbit coupling": {"rho_lambda_1e-16_ohm_m2": {"along a": 10.0, "along c": 9.86, "mean": 9.96}, "mean_speed_1e5_m_s": 10.8, "ballistic_conductance_1e15_S_m2": {"(0001)": 0.714, "(10-10)": 0.734, "(11-20)": 0.753, "(10-11)": 0.765}}}, "at_0_K": {"Hall_coefficient_1e-10_m3_C": {"r²SCAN": {"equal_mean_free_paths": {"field along a": 1.45, "field along c": 1.9, "mean": 1.6}, "equal_relaxation_times": {"field along a": 1.13, "field along c": 0.789, "mean": 1.02}}}, "largest_change_of_a_component_with_finer_meshes_and_sheets_in_r²SCAN": {"equal_mean_free_paths": {"1e-10_m3_C": 0.004, "percent_of_the_largest_component": 0.2}, "equal_relaxation_times": {"1e-10_m3_C": 0.005, "percent_of_the_largest_component": 0.4}}}, "copper_calculated_likewise": {"Hall_coefficient_at_295_K_1e-10_m3_C": {"with_the_phonons'_scattering": {"r²SCAN": -0.399, "PBEsol": -0.389, "RPBE": -0.477}, "equal_mean_free_paths": {"r²SCAN": -0.357, "PBEsol": -0.358, "LAK": -0.35, "HSE06": -0.375}, "equal_relaxation_times": {"r²SCAN": -0.452, "PBEsol": -0.453, "LAK": -0.444, "HSE06": -0.472}}, "transverse_magnetoresistance_at_100_T_nm_percent": {"r²SCAN": 0.027, "PBEsol": 0.027, "LAK": 0.027, "HSE06": 0.028}}, "structure_in_r²SCAN": {"conventional_cell": {"lengths_A": [5.5167, 5.5167, 4.2626], "angles_deg": [90.0, 90.0, 120.0]}, "primitive_vectors_A": [[5.5167, 0.0, 0.0], [-2.7584, 4.7776, 0.0], [0.0, 0.0, 4.2626]], "fractional_sites": [["Cu", 0.8447, 0.6894, 0.25], ["Cu", 0.3106, 0.1553, 0.25], ["Cu", 0.8447, 0.1553, 0.25], ["Cu", 0.1553, 0.3106, 0.75], ["Cu", 0.6894, 0.8447, 0.75], ["Cu", 0.1553, 0.8447, 0.75], ["Sn", 0.3333, 0.6667, 0.25], ["Sn", 0.6667, 0.3333, 0.75]]}, "notes_on_the_results": {"doubts": ["In HSE06 the program warned of a possible lower state, with a gap or unpaired spins, though true metals can get that warning too. None was searched for."]}, "run_times": ["r²SCAN relaxation of the crystal, with a search for lower electronic states, in our DFT code (8 atoms): 97 s on 32 vCPUs (AMD EPYC 9755).", "r²SCAN Fermi sheets at 295 K, with their orbits in a magnetic field, in our DFT code, in which at least one calculation stopped for want of memory: 56 s on 16 vCPUs (Intel Xeon).", "r²SCAN Fermi sheets at 295 K, with their orbits in a magnetic field, in our DFT code (8 atoms): 74 s on 16 vCPUs (Intel Xeon).", "r²SCAN Fermi sheets at 0 K, with their orbits in a magnetic field, in our DFT code, 2 runs (8 atoms): 66 to 116 s each on 16 vCPUs (AMD EPYC 9755, Intel Xeon).", "PBEsol Fermi sheets at 295 K, with their orbits in a magnetic field, in our DFT code, in which at least one calculation stopped for want of memory: 37 s on 16 vCPUs (AMD EPYC).", "PBEsol Fermi sheets at 295 K, with their orbits in a magnetic field, in our DFT code (8 atoms): 56 s on 16 vCPUs (AMD EPYC).", "LAK Fermi sheets at 295 K, with their orbits in a magnetic field, in our DFT code, in which at least one calculation stopped for want of memory: 38 s on 16 vCPUs (AMD EPYC).", "LAK Fermi sheets at 295 K, with their orbits in a magnetic field, in our DFT code (8 atoms): 56 s on 16 vCPUs (AMD EPYC).", "HSE06 Fermi sheets at 295 K, with their orbits in a magnetic field, in our DFT code, in which at least one calculation stopped for want of memory: 62 s on 16 vCPUs (AMD EPYC).", "HSE06 Fermi sheets at 295 K, with their orbits in a magnetic field, in our DFT code (8 atoms): 44 s on 16 vCPUs (AMD EPYC).", "r²SCAN with spin–orbit coupling Fermi sheets at 295 K, with their orbits in a magnetic field, in our DFT code, in which at least one calculation stopped for want of memory: 157 s on 16 vCPUs (AMD EPYC).", "r²SCAN with spin–orbit coupling Fermi sheets at 295 K, with their orbits in a magnetic field, in our DFT code (8 atoms): 53 s on 16 vCPUs (AMD EPYC).", "r²SCAN phonons and their Hall coefficient, in our DFT code (8 atoms): 3,267 s on 32 vCPUs (Intel Xeon).", "r²SCAN Fermi sheets at 295 K, for the sum over their triangles, in our DFT code (8 atoms): 60 s on 16 vCPUs (AMD EPYC).", "PBEsol Fermi sheets at 295 K, for the sum over their triangles, in our DFT code (8 atoms): 25 s on 16 vCPUs (AMD EPYC).", "LAK Fermi sheets at 295 K, for the sum over their triangles, in our DFT code (8 atoms): 31 s on 16 vCPUs (AMD EPYC).", "HSE06 Fermi sheets at 295 K, for the sum over their triangles, in our DFT code (8 atoms): 54 s on 16 vCPUs (AMD EPYC).", "r²SCAN with spin–orbit coupling Fermi sheets at 295 K, for the sum over their triangles, in our DFT code, in which at least one calculation stopped for want of memory: 104 s on 16 vCPUs (Intel Xeon).", "r²SCAN with spin–orbit coupling Fermi sheets at 295 K, for the sum over their triangles, in our DFT code (8 atoms): 94 s on 32 vCPUs (Intel Xeon)."]}